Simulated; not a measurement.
{"formula": "Ta2VPt3", "space_group": "Pmma", "property": "plasma frequency and Fermi velocity", "method": {"name": "r²SCAN", "program": "The DFT code and BoltzTraP2 26.3.1", "known_error": "In our tests on 28 metals, its plasma frequencies missed the measured ones by 13% in the median and were mostly too high, most of all in the magnets Fe and FeSn, at 1.7 and 2.6 times the measured."}, "notes": ["BoltzTraP2 interpolated the bands from 1725 irreducible k-points. The sums over the Fermi surface are at 300 K, without spin–orbit coupling. The plasma frequency is Drude's, unscreened. All electrons are taken to have one mean free path λ, which isn't calculated. Correlations that make electrons heavier are left out.", "These are the figures of the magnetic order that is given, and can change much with that order.", "The remaining notes are on the crystal's structure and ground state.", "r²SCAN can give a metal moments that are too large, or that the real one lacks, and can choose the wrong order."], "structure": {"cell": {"a": 13.721, "b": 2.78, "c": 4.92}, "sites": [["Ta", "4i", 0.0861, 0, 0.1688], ["V", "2e", 0.25, 0, 0.5031], ["Pt", "2f", 0.25, 0.5, 0.9961], ["Pt", "4j", 0.0842, 0.5, 0.6625]], "relaxed_in": "r²SCAN", "starting_structure": "a calculated one, made by putting other elements into a structure from the Materials Project or the Crystallography Open Database and relaxing it with the learned potential PET-OMat"}, "values": {"plasma_frequency_eV": 3.69, "rms_fermi_velocity_1e5_m_per_s": 4.07, "resistivity_times_mean_free_path_1e-16_ohm_m2": 16.3, "lowest_plasma_frequency_eV": 2.77, "highest_plasma_frequency_eV": 4.31, "resistivity_times_mean_free_path_along_best_axis_1e-16_ohm_m2": 12.9, "resistivity_times_mean_free_path_along_worst_axis_1e-16_ohm_m2": 25.0}, "ground_state": {"method": "r²SCAN", "program": "dft", "energy_above_hull_meV_per_atom": 0, "magnetic_order": "antiferromagnetic"}, "notes_on_the_results": {"notes": ["The plasma frequency is 4.31 eV along b, 3.83 along c and 2.77 along a, with a root mean square of 3.69. On their own k-mesh, these sums have 0.49 states per eV and atom at the Fermi level.", "The resistivity times λ is 12.9 × 10⁻¹⁶ Ω m² along b, 15.0 along c and 25.0 along a, with a harmonic mean of 16.3."]}, "run_times": {"this_property": ["r²SCAN single point with band energies, 22 runs (24 atoms, 240 k-points, spin-polarised): from 64 s (bands at 50 k-points) to 2.5 min (bands at 246 k-points) on 16 vCPUs (AMD EPYC), summing to 45 min.", "BoltzTraP2, band interpolation and Boltzmann transport, 5 runs (24 atoms, 32 bands): from 7 s (50 irreducible k-points) to 37 s (1,725 irreducible k-points) on 4 vCPUs (AMD EPYC), summing to 71 s.", "Together these used 12 vCPU-hours."]}}